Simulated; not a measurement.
{"formula": "Cu2MnI4", "space_group": "P-42m", "property": "electric field gradients and quadrupole couplings", "method": {"name": "r²SCAN+U+rVV10 (U = 1.7 eV on Mn)", "program": "dft", "known_error": "In our tests on 74 crystals, none a known magnet or with a U, 83 quadrupole couplings lay typically 10% from the measured ones, but small ones can be far off, and in four salts with nearly degenerate d orbitals Fe's Mössbauer splittings were mostly 1.6 to 3 times too large."}, "notes": ["The gradients are for atoms at rest. Vzz is the tensor's principal value of largest size. A coupling is the size of eQVzz/h, for the isotope's tabulated quadrupole moment Q (Stone, IAEA, INDC(NDS)-0833, 2021).", "Spin–orbit coupling is left out, which can move the gradients at and beside I. In our tests it moved some heavy elements' by next to nothing, and Bi's in Bi₂Se₃ by over half.", "The gradients are those of the magnetic state, whose order, uneven filling of the orbitals or slight distortion can give a site a gradient or an asymmetry that the structure's symmetry forbids. Where it makes a site's atoms differ, the largest is given. An NQR line leaves out the hyperfine field of that order, which would split it.", "The remaining notes are on the crystal's structure and ground state.", "r²SCAN binds monovalent Cu in halides too weakly against divalent Cu and the metal, by 0.3 to 0.5 eV for each Cu atom in our tests against measurement. So it makes the real CuCl, CuBr and CuI unstable, and halides with less Cu too stable.", "In our tests on five chlorides and bromides, the gap in r²SCAN with a U was up to 1.5 eV too narrow.", "With spin–orbit coupling a gap in r²SCAN+U+rVV10 is usually too narrow, so it needn't be nearer the real one than the gap without.", "r²SCAN+U+rVV10 can choose the wrong magnetic order, or give one to a crystal that really has none."], "values": {"sites": {"Cu": {"Vzz_1e21_V_per_m2": -0.49, "asymmetry": 0.19, "Vzz_axis": "at right angles to c", "isotope": "63Cu", "quadrupole_coupling_size_MHz": 2.59, "highest_NQR_line_MHz": 1.3}, "Mn": {"Vzz_1e21_V_per_m2": 0.031, "asymmetry": 0.0, "isotope": "55Mn", "quadrupole_coupling_size_MHz": 0.249, "highest_NQR_line_MHz": 0.075}, "I": {"Vzz_1e21_V_per_m2": -22.6, "asymmetry": 0.1, "isotope": "127I", "quadrupole_coupling_size_MHz": 376, "highest_NQR_line_MHz": 113}}}, "structure": {"cell": {"a": 6.044, "c": 6.019}, "sites": [["Cu", "2e", 0.5, 0, 0], ["Mn", "1b", 0.5, 0.5, 0.5], ["I", "4n", 0.2368, 0.2368, 0.2467]], "relaxed_in": "r²SCAN+U+rVV10 (U = 1.7 eV on Mn)", "starting_structure": "a calculated one from the Alexandria database"}, "ground_state": {"method": "r²SCAN+U+rVV10", "program": "dft", "energy_above_hull_meV_per_atom": 45, "magnetic_order": "antiferromagnetic"}, "notes_on_the_results": {"notes": ["By Löwdin's projections, Cu's d orbitals hold 9.91 electrons, and dxy + dx²−y² − (dxz + dyz)/2 − dz² is −0.01, with z along the axis of Vzz. These counts move charge from anions to cations, so they compare only between sites with like neighbours, and to about 0.03 electron. A positive imbalance makes Vzz more positive, but uneven p orbitals, which aren't counted, often outweigh it."]}, "run_times": {"this_property": ["r²SCAN+U+rVV10 single point with electric field gradients (14 atoms, 90 k-points, spin-polarised): 60 s on 16 vCPUs (Intel Xeon).", "r²SCAN+U+rVV10 single point (14 atoms, 90 k-points, spin-polarised): 46 s on 16 vCPUs (Intel Xeon).", "Together these used 28 vCPU-minutes."]}}